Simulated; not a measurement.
{"formula": "C3H9AlCl3P", "space_group": "P2_1/m", "property": "effective masses", "method": {"name": "r²SCAN+rVV10 without spin–orbit coupling or phonons, as the bare bands' conductivity masses, averaged over each edge's carriers at 300 K", "program": "The DFT code and BoltzTraP2 26.3.1", "known_error": "We have no test on crystals of molecules, whose masses depend strongly on the functional, and whose real carriers often hop as small polarons."}, "notes": ["A carrier's mass is the harmonic mean over directions.", "The distance to the next band is the least at one k-point, among the states within 0.1 eV of the edge.", "Coordinates of k are in the reciprocal axes of the conventional cell.", "The remaining notes are on the crystal's structure and ground state.", "In a crystal of molecules, the gap in r²SCAN+rVV10 was typically 35 to 45% narrower than by G₀W₀ in our tests."], "structure": {"cell": {"a": 6.304, "b": 10.091, "c": 7.616, "beta": 113.31}, "sites": [["Al", "2e", 0.0873, 0.25, 0.0733], ["C", "2e", 0.7654, 0.25, 0.5761], ["C", "4f", 0.2011, 0.1072, 0.7021], ["P", "2e", 0.0599, 0.25, 0.7505], ["H", "2e", 0.7622, 0.25, 0.4318], ["H", "4f", 0.1201, 0.0167, 0.7237], ["H", "4f", 0.1905, 0.1114, 0.5555], ["H", "4f", 0.3236, 0.662, 0.405], ["H", "4f", 0.3819, 0.1066, 0.8013], ["Cl", "2e", 0.7485, 0.25, 0.0738], ["Cl", "4f", 0.2736, 0.0757, 0.2086]], "relaxed_in": "r²SCAN+rVV10", "starting_structure": "a calculated one from the Materials Project"}, "values": {"electron_mass_mₑ": 1.6, "electron_masses_by_direction_mₑ": {"along c": 0.84, "along b": 2.0, "normal to the bc plane": 4.8}, "electron_density_of_states_mass_mₑ": 3.2, "effective_density_of_conduction_states_at_300_K_per_cm3": 1.4e+20, "conduction_bottom_at": "near k = (0.33, 0, 0)", "distance_to_the_next_conduction_band_eV": 0.0, "hole_mass_mₑ": 2.2, "hole_masses_by_direction_mₑ": {"along c": 0.79, "normal to the bc plane": 20, "along b": 22}, "hole_density_of_states_mass_mₑ": 7.1, "effective_density_of_valence_states_at_300_K_per_cm3": 4.8e+20, "valence_top_at": "near k = (0, 0.36, 0.5)", "distance_to_the_next_valence_band_eV": 0.0}, "ground_state": {"method": "r²SCAN+rVV10", "program": "dft", "energy_above_hull_meV_per_atom": 0, "magnetic_order": "none"}, "run_times": {"this_property": ["r²SCAN+rVV10 single point with band energies, 6 runs (34 atoms, 24 k-points): from 6 s (bands at 2 k-points) to 22 s (bands at 265 k-points) on 16 vCPUs (AMD EPYC), summing to 94 s.", "BoltzTraP2, band interpolation and Boltzmann transport (34 atoms, 9 bands, 541 irreducible k-points): 5 s on 4 vCPUs (AMD EPYC).", "Together these used 25 vCPU-minutes."]}}